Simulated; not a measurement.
{"material": "amorphous SiO₂/largely crystalline HfO₂ with an oxide layer of 75% Sc and 25% Nb", "family": "dipole layers between amorphous silica and largely crystalline hafnia", "design": {"dopant": "Sc", "codopant": "Nb", "share": 25}, "added_cations_1e14_per_cm2": {"Nb": 1.81, "Sc": 5.44}, "method": "Learned potentials made this structure. NEP89 quenched the two films, and PET-MAD relaxed them, and then, with every mass set to 25 u, melted the middle of the stack at 5000 K, held it at 3200 K for 4.5 ps, cooled it to 1400 K in 9 ps and then to 100 K, and relaxed it. r²SCAN at 500 eV (PAW, Γ point, dipole correction) then relaxed it for up to 12 steps, towards 0.12 eV/Å. Atoms tagged 0 stayed where the potentials put them, and those tagged 2 moved as one body. The undoped stacks' and crystalline oxides' values were calculated beforehand in the DFT code, with the same PAW files. A threshold shift is the vacuum step of a blank, which is the same stack with a layer of HfO₂, less this stack's.", "check_against_measurements": "This method missed its check: for six elements, differences between mean shifts were 0.32 V off, where 0.25 was allowed and predicting no change gives 0.44. That supports a large change's direction, and not its size. The other quantities are unchecked. No measured shift was compared for Nb. Measured with Sc alone, in other stacks: −0.05 V for a whole film of its oxide, with fixed charge taken out (Adachi et al., ECS Transactions 11(4), 157, 2007).", "limits": "There is no silicon channel, gate metal or fixed charge, and the layer was put at the interface by hand. The potentials have no explicit long-range electrostatics. PET-MAD's energies favour large dipoles more than r²SCAN's do, so it probably exaggerates differences between layers. The slab's free faces can set its gap. The melt's height is fixed by an assumed volume for each oxide, which the added thickness mostly repeats.", "note": "This is one small glass. Its step scatters from glass to glass by 0.6 to 1.2 V, depending on the layer, so only the mean of many is a prediction. A state's shares are as the DFT code divides it among the atoms, and another division would give other shares.", "zero_of_the_shifts": "The blank only adds HfO₂ to HfO₂, which should shift nothing, yet its vacuum step lies 0.26 ± 0.05 V from that of the stack with no layer, for an unknown cause. So the zero of these shifts is unsure by about that much, and those from the blank were mostly more negative than the measured ones. This layer's mean shift is negative from the blank and positive from the stack with no layer, so the calculation doesn't show which way it moves a threshold.", "threshold_shift_of_all_cells_V": {"mean": -0.209, "standard_error": 0.058, "cells": 128, "mean_from_the_stack_with_no_layer": 0.055}, "r2SCAN": {"vacuum_step_hafnia_less_silica_eV": -0.521, "slab_gap_eV": 3.648, "highest_filled_state_shares": {"O": 0.95, "Si": 0.0, "Hf": 0.04, "Nb": 0.0, "Sc": 0.0}, "lowest_empty_state_shares": {"O": 0.32, "Si": 0.01, "Hf": 0.07, "Nb": 0.54, "Sc": 0.05}, "threshold_shift_V": -0.026, "largest_force_left_eV_per_angstrom": 0.262, "dopants": {"Nb": {"effective_coordination_number": 4.64, "oxygen_bond_angstrom": 1.932, "share_of_its_oxygens_on_Si": 0.3, "share_of_its_oxygens_on_Hf": 0.5}, "Sc": {"effective_coordination_number": 4.95, "oxygen_bond_angstrom": 2.078, "share_of_its_oxygens_on_Si": 0.39, "share_of_its_oxygens_on_Hf": 0.61}}, "Si_O_Si_bridges": 43, "oxygens_on_one_Si": 11, "O_O_bonds": 0}, "structure_from_the_learned_potentials": {"cell_angstrom": [10.5, 10.5, 29.0], "elements": "O O Si Si O O O O O Si O O O Si Si Si O O Si O Si O O Si O Si O Si O O O O O O O Si Si O Si O Si Si Si O O O Si Si O Si O O O O Si O O Si O O O O O O Si O O O O O Si O Hf O O O O Hf Hf Hf O O O O O Hf O Hf O Hf O O O O Hf Hf O O Hf O O O Hf Hf Hf O O O O Hf O O Hf O O Hf Hf O O O O O O O O Hf O Hf O O O O Hf O O O Hf Hf O Hf O O Hf O Nb O O Sc O Sc O Sc O Sc O Nb O O O Sc O O O O O Sc", "tags": "0101110001010011111010110011101101100000001000010100000110111011010100112212122211112121211122221212111212221122211211221221111211121221222112121111111111111111111111", "positions_angstrom": [[4.548, 9.423, 6.459], [9.891, 3.46, 9.528], [1.286, 8.733, 9.068], [0.626, 2.488, 9.982], [3.984, 1.778, 13.828], [3.651, 1.24, 11.066], [8.358, 1.677, 8.629], [8.595, 7.397, 7.922], [8.01, 4.345, 7.734], [4.516, 6.479, 10.45], [7.079, 8.586, 5.969], [0.327, 1.374, 11.137], [4.397, 6.359, 8.846], [4.321, 5.8, 7.349], [5.289, 8.633, 12.23], [3.683, 0.721, 12.613], [8.99, 8.572, 10.368], [7.677, 4.394, 12.172], [9.656, 2.402, 16.359], [0.946, 1.65, 8.611], [9.346, 7.282, 9.368], [2.76, 8.645, 8.38], [5.956, 1.393, 9.872], [3.895, 3.386, 14.249], [8.089, 6.135, 5.743], [7.242, 4.876, 6.39], [6.475, 8.876, 11.103], [4.473, 2.048, 9.929], [4.763, 10.063, 12.713], [6.336, 0.711, 5.487], [4.242, 7.872, 11.246], [3.196, 5.687, 10.968], [6.229, 2.314, 7.526], [2.986, 3.928, 15.465], [3.211, 4.072, 12.907], [0.662, 1.818, 7.0], [0.393, 9.435, 6.393], [3.767, 2.085, 8.461], [6.037, 2.273, 5.929], [2.039, 2.406, 6.424], [8.977, 3.139, 8.198], [6.831, 1.205, 8.527], [0.927, 10.482, 11.727], [0.237, 0.528, 6.094], [6.647, 10.227, 7.906], [4.456, 2.57, 5.788], [3.451, 2.866, 7.043], [7.963, 8.589, 11.616], [1.895, 8.942, 5.951], [3.108, 4.128, 11.273], [9.952, 2.892, 6.915], [6.951, 3.549, 5.417], [3.434, 4.455, 7.326], [9.718, 8.455, 5.8], [8.378, 7.651, 6.335], [4.456, 3.538, 10.553], [1.8, 3.438, 10.604], [3.227, 8.516, 6.806], [10.448, 9.865, 12.864], [2.187, 0.159, 12.76], [1.799, 7.54, 13.778], [3.613, 6.975, 6.479], [6.097, 8.846, 17.944], [6.027, 5.972, 10.828], [6.135, 9.835, 6.408], [8.655, 5.986, 10.087], [0.512, 7.299, 9.244], [0.238, 3.603, 16.683], [0.296, 9.447, 8.006], [5.799, 5.492, 6.783], [7.571, 5.707, 11.298], [1.337, 9.516, 10.486], [1.359, 0.066, 22.053], [5.194, 8.82, 21.574], [9.047, 5.591, 17.644], [10.491, 0.07, 23.526], [1.085, 7.112, 19.896], [9.196, 1.815, 23.153], [1.358, 7.066, 22.052], [9.196, 8.814, 23.156], [3.855, 3.721, 19.129], [0.757, 6.604, 16.168], [3.75, 0.082, 19.7], [9.444, 8.535, 14.978], [5.239, 7.069, 23.532], [7.601, 7.066, 18.227], [8.051, 0.065, 23.582], [5.045, 5.278, 19.499], [2.471, 1.816, 21.77], [10.387, 5.31, 19.419], [8.465, 3.489, 15.862], [6.254, 1.827, 17.725], [10.492, 7.068, 23.527], [8.051, 3.566, 23.58], [3.943, 8.814, 23.157], [6.608, 7.066, 22.058], [1.701, 9.771, 15.678], [10.444, 5.322, 21.569], [2.272, 0.055, 18.21], [7.719, 1.816, 21.77], [3.573, 8.934, 17.777], [1.002, 8.836, 18.02], [7.6, 0.037, 18.151], [1.359, 3.566, 22.052], [4.84, 8.84, 19.506], [8.05, 7.065, 23.583], [5.239, 0.068, 23.531], [7.72, 5.317, 21.769], [6.761, 7.409, 16.105], [4.883, 1.849, 19.293], [7.722, 8.815, 21.77], [5.24, 3.568, 23.532], [3.943, 5.315, 23.158], [1.571, 5.286, 18.185], [1.088, 3.465, 19.89], [3.944, 1.814, 23.159], [4.915, 8.366, 16.229], [6.336, 7.135, 19.918], [10.444, 8.82, 21.57], [5.193, 5.32, 21.575], [6.393, 5.318, 18.017], [10.491, 3.567, 23.525], [2.798, 3.567, 23.58], [0.484, 4.864, 14.327], [0.974, 1.613, 17.915], [10.22, 1.855, 19.491], [6.313, 3.485, 19.896], [6.608, 0.065, 22.059], [6.302, 0.088, 19.821], [9.084, 3.65, 19.513], [9.062, 6.989, 19.7], [2.799, 0.065, 23.581], [2.195, 7.183, 17.899], [10.444, 1.821, 21.568], [2.472, 8.816, 21.766], [1.089, 0.069, 19.94], [9.195, 5.316, 23.154], [6.607, 3.566, 22.058], [5.192, 1.821, 21.574], [7.704, 7.603, 14.382], [7.461, 0.047, 16.061], [2.798, 7.066, 23.58], [10.128, 8.787, 19.49], [2.471, 5.316, 21.768], [0.779, 8.904, 14.451], [8.669, 8.798, 17.974], [3.514, 1.648, 17.729], [5.876, 1.239, 15.585], [4.831, 10.119, 15.497], [2.188, 3.322, 17.857], [9.045, 0.137, 19.63], [7.36, 3.719, 14.029], [7.236, 1.718, 14.061], [2.203, 5.851, 14.847], [3.841, 6.914, 19.216], [9.925, 5.239, 15.754], [7.987, 9.351, 13.034], [3.44, 6.909, 16.183], [5.454, 3.697, 14.578], [7.568, 3.628, 18.212], [5.738, 7.851, 13.602], [10.012, 1.327, 15.256], [8.897, 1.816, 17.721], [8.378, 5.733, 14.675], [7.996, 7.03, 12.258], [8.573, 0.28, 14.41]]}, "structure_after_r2SCAN": {"cell_angstrom": [10.5, 10.5, 29.0], "elements": "O O Si Si O O O O O Si O O O Si Si Si O O Si O Si O O Si O Si O Si O O O O O O O Si Si O Si O Si Si Si O O O Si Si O Si O O O O Si O O Si O O O O O O Si O O O O O Si O Hf O O O O Hf Hf Hf O O O O O Hf O Hf O Hf O O O O Hf Hf O O Hf O O O Hf Hf Hf O O O O Hf O O Hf O O Hf Hf O O O O O O O O Hf O Hf O O O O Hf O O O Hf Hf O Hf O O Hf O Nb O O Sc O Sc O Sc O Sc O Nb O O O Sc O O O O O Sc", "tags": "0101110001010011111010110011101101100000001000010100000110111011010100112212122211112121211122221212111212221122211211221221111211121221222112121111111111111111111111", "positions_angstrom": [[4.548, 9.423, 6.459], [9.89, 3.439, 9.532], [1.286, 8.733, 9.068], [0.551, 2.392, 10.019], [3.983, 1.763, 13.555], [3.557, 1.027, 10.865], [8.358, 1.677, 8.629], [8.595, 7.397, 7.922], [8.01, 4.345, 7.734], [4.438, 6.351, 10.434], [7.079, 8.586, 5.969], [0.123, 1.232, 11.084], [4.397, 6.359, 8.846], [4.321, 5.8, 7.349], [5.17, 8.543, 12.125], [3.571, 0.639, 12.447], [8.916, 8.524, 10.28], [7.686, 4.217, 11.913], [9.855, 2.152, 16.063], [0.946, 1.65, 8.611], [9.356, 7.237, 9.337], [2.76, 8.645, 8.38], [5.964, 1.374, 9.872], [3.948, 3.3, 14.168], [8.089, 6.135, 5.743], [7.242, 4.876, 6.39], [6.307, 8.716, 10.927], [4.452, 1.954, 9.916], [4.649, 9.983, 12.546], [6.336, 0.711, 5.487], [4.103, 7.696, 11.263], [3.078, 5.536, 10.798], [6.229, 2.314, 7.526], [3.0, 3.766, 15.362], [3.296, 4.192, 12.912], [0.662, 1.818, 7.0], [0.393, 9.435, 6.393], [3.767, 2.085, 8.461], [6.037, 2.273, 5.929], [2.039, 2.406, 6.424], [8.977, 3.139, 8.198], [6.831, 1.205, 8.527], [0.817, 10.388, 11.722], [0.237, 0.528, 6.094], [6.647, 10.227, 7.906], [4.456, 2.57, 5.788], [3.451, 2.866, 7.043], [7.805, 8.472, 11.432], [1.895, 8.942, 5.951], [3.054, 4.027, 11.284], [9.952, 2.892, 6.915], [6.951, 3.549, 5.417], [3.434, 4.455, 7.326], [9.718, 8.455, 5.8], [8.378, 7.651, 6.335], [4.416, 3.377, 10.677], [1.737, 3.247, 10.766], [3.227, 8.516, 6.806], [10.39, 9.623, 12.795], [2.052, 0.256, 12.705], [1.898, 7.549, 13.354], [3.613, 6.975, 6.479], [6.035, 8.697, 17.484], [5.936, 5.801, 10.778], [6.135, 9.835, 6.408], [8.64, 5.915, 9.976], [0.512, 7.299, 9.244], [0.297, 3.505, 16.232], [0.296, 9.447, 8.006], [5.799, 5.492, 6.783], [7.52, 5.572, 11.133], [1.345, 9.484, 10.48], [1.291, -0.109, 21.538], [5.126, 8.646, 21.059], [9.187, 5.619, 17.125], [10.423, -0.105, 23.011], [1.054, 6.927, 19.394], [9.128, 1.641, 22.638], [1.29, 6.891, 21.537], [9.128, 8.64, 22.641], [3.813, 3.578, 18.597], [0.79, 6.741, 15.549], [3.669, -0.09, 19.163], [9.337, 8.41, 14.785], [5.171, 6.894, 23.017], [7.56, 6.891, 17.79], [7.983, -0.109, 23.067], [5.03, 5.098, 18.987], [2.403, 1.641, 21.254], [10.354, 5.155, 18.909], [8.613, 3.328, 15.501], [6.156, 1.633, 17.256], [10.424, 6.894, 23.012], [7.983, 3.392, 23.065], [3.875, 8.64, 22.642], [6.54, 6.892, 21.543], [1.724, 9.666, 15.404], [10.376, 5.147, 21.054], [2.176, -0.114, 17.607], [7.651, 1.642, 21.255], [3.491, 8.759, 17.295], [0.916, 8.642, 17.565], [7.522, -0.154, 17.712], [1.291, 3.392, 21.538], [4.757, 8.683, 19.008], [7.982, 6.89, 23.068], [5.171, -0.107, 23.016], [7.652, 5.142, 21.254], [6.714, 7.158, 15.785], [4.776, 1.673, 18.816], [7.654, 8.641, 21.255], [5.172, 3.393, 23.017], [3.875, 5.141, 22.643], [1.491, 5.176, 17.598], [1.033, 3.284, 19.343], [3.876, 1.64, 22.644], [4.898, 8.222, 15.736], [6.273, 6.951, 19.423], [10.376, 8.646, 21.055], [5.125, 5.146, 21.06], [6.445, 5.101, 17.551], [10.423, 3.393, 23.01], [2.73, 3.392, 23.065], [0.579, 4.806, 13.914], [0.727, 1.433, 17.21], [10.152, 1.678, 18.992], [6.241, 3.282, 19.4], [6.54, -0.11, 21.544], [6.214, -0.076, 19.35], [9.029, 3.518, 18.939], [9.009, 6.812, 19.274], [2.731, -0.109, 23.066], [2.168, 7.035, 17.444], [10.376, 1.646, 21.052], [2.404, 8.642, 21.251], [1.033, -0.014, 19.376], [9.127, 5.141, 22.64], [6.539, 3.392, 21.543], [5.124, 1.647, 21.059], [7.714, 7.464, 14.156], [7.414, -0.167, 15.642], [2.73, 6.891, 23.064], [10.046, 8.616, 19.011], [2.403, 5.142, 21.253], [0.76, 8.56, 14.395], [8.598, 8.626, 17.539], [3.367, 1.502, 17.265], [5.877, 1.082, 15.161], [4.724, 10.042, 15.198], [2.177, 3.206, 17.288], [8.974, -0.034, 19.185], [7.422, 3.507, 13.77], [7.28, 1.562, 13.689], [2.279, 5.841, 14.314], [3.809, 6.721, 18.714], [9.962, 5.068, 15.348], [7.835, 9.234, 12.821], [3.468, 6.732, 15.723], [5.524, 3.473, 14.506], [7.47, 3.345, 17.706], [5.621, 7.805, 13.521], [10.083, 1.2, 14.813], [8.799, 1.617, 17.272], [8.427, 5.575, 14.317], [7.857, 6.915, 12.073], [8.647, 0.113, 14.079]]}, "run_times": ["melt and quench of 2 cells with the learned potential PET-MAD, 64 runs (166 atoms): 2,977 to 4,756 s each on 4 vCPUs (AMD EPYC, Intel Xeon).", "r²SCAN relaxation, 128 runs (166 atoms): 106 to 1,069 s each on 16 vCPUs (AMD EPYC, Intel Xeon).", "HSE06 single point, 4 runs (166 atoms): 467 to 502 s each on 16 vCPUs (AMD EPYC)."]}